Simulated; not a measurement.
{"formula": "TaMo3Se2S6", "space_group": "Pmm2", "property": "orbital make-up of the electronic states", "method": {"name": "r²SCAN+rVV10, with Löwdin's projections of the states", "program": "our DFT code", "known_error": "In our tests on 61 crystals, our DFT code and VASP agreed within 0.05 eV on a centre and 1 point on a share nine times in ten, but another choice of orbitals often changes a share by 10 to 60% of itself, and typically moves a centre by 0.1 eV, or by 0.3 for an early metal's d and 0.7 for a metal's p."}, "notes": ["Our DFT code projects the states on free atoms' orbitals, made orthogonal by Löwdin's method, and our own script averages over energy, so counts and shares are approximate.", "A shell's centre is the mean energy of the middle 80% of its filled states, over all its element's atoms, and its marks are the means around their 10% and 90% points. Its count includes its share of the bonds, so a formally empty shell has one too.", "Energies are from the Fermi level, and states are counted down to −17 eV. A shell may have gaps between its marks, so its centre is a mean and needn't be a level. Weight in a distant band can pull a mark far out, and the centre too.", "Densities of states are of both spins, and are converged to about 5%, except beside narrow peaks and in dips. Those at the Fermi level are averaged over about 0.1 eV, so beside a steep edge they take in its tail.", "The rest of the states lies in shells that aren't named, such as most elements' outer s, or in no orbital, as between the atoms. Most metals' empty p shells aren't projected on, so their neighbours' counts and shares take in part of that weight.", "These states are calculated without spin–orbit coupling, which would split Se 4p and Ta 5d."], "values": {"filled_shells": {"Ta 5d": {"electrons_per_atom": 3.9, "centre_eV": null, "lower_mark_eV": null, "upper_mark_eV": -0.4}, "Mo 4d": {"electrons_per_atom": 5.2, "centre_eV": -2.98, "lower_mark_eV": null, "upper_mark_eV": -0.6}, "Se 4p": {"electrons_per_atom": 4.1, "centre_eV": -3.19, "lower_mark_eV": -5.6, "upper_mark_eV": -1.2}, "S 3p": {"electrons_per_atom": 4.3, "centre_eV": -3.33, "lower_mark_eV": -5.5, "upper_mark_eV": -1.2}}, "states_at_the_fermi_level_per_eV_per_atom": 0.21, "mean_states_per_eV_per_atom_in_ranges_from_the_fermi_level": {"−1.5 to 0 eV": 0.59, "−0.3 to 0 eV": 0.34, "0 to 0.3 eV": 0.17, "0 to 1.5 eV": 0.061}, "shares_at_the_fermi_level_percent": {"Mo 4d": 41, "Ta 5d": 29, "S 3p": 23, "Se 4p": 3, "the rest": 4}, "states_at_the_fermi_level_per_eV_per_atom_of_its_element": {"Ta 5d": 0.74, "Mo 4d": 0.35, "Se 4p": 0.035, "S 3p": 0.1}}, "structure": {"cell": {"a": 3.251, "b": 12.457, "c": 5.629}, "sites": [["Ta", "1a", 0, 0, 0], ["Mo", "1b", 0, 0.5, 0.3292], ["Mo", "1c", 0.5, 0, 0.5049], ["Mo", "1d", 0.5, 0.5, 0.8414], ["Se", "2h", 0.5, 0.3664, 0.5026], ["S", "2g", 0, 0.1231, 0.3398], ["S", "2g", 0, 0.3767, 0.0016], ["S", "2h", 0.5, 0.1253, 0.8336]], "relaxed_in": "r²SCAN+rVV10", "starting_structure": "a calculated one, made by putting other elements into a structure from the Materials Project or the Crystallography Open Database and relaxing it with the learned potential PET-OMat"}, "ground_state": {"method": "r²SCAN+rVV10", "program": "our DFT code", "energy_above_hull_meV_per_atom": 3, "magnetic_order": "none"}, "notes_on_the_results": {"notes": ["Part of Ta 5d lies far down, among the s bands, which pull its lower mark down to −9.9 eV, and can pull its centre too, which comes out at −3.34 eV, so neither is given as a value.", "Part of Mo 4d lies far down, among the s bands, which pull its lower mark down to −7.9 eV, so that isn't given as a value.", "Within 1.5 eV of the Fermi level the density of states, per eV and atom and averaged over about 0.1 eV, is highest (0.84) at the lower end of that range. Unaveraged, it is under 0.002, as in a gap or a very light band, from about +0.93 to +1.33 eV.", "The remaining notes are on the crystal's structure and ground state.", "The ground state's Fermi level lies about 0.9 eV below a gap of about 0.4 eV, with 1 hole between them for every 12 atoms."]}, "run_times": {"this_property": ["Our DFT code, r²SCAN+rVV10 single point with density of states (12 atoms, 231 k-points, 1,440-point k-mesh for the density of states): 61 s on 16 vCPUs (AMD EPYC)."]}}